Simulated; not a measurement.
{"film": "amorphous Si₃N₄", "guest": "Sc", "method": "Plane-wave PAW DFT in our DFT code, at Γ, in fixed periodic cells with one added atom of the guest. Many starts were proposed by a learned potential, and r²SCAN found every structure here, with a cutoff of 330 eV, coarse grids and a held total spin. Energies are single points at those structures, with a free spin and the program's search for lower electronic states, in r²SCAN, r²SCAN+rVV10 and PBEsol at 570 eV, and in HSE06 and DD-PBE0 at 510 eV. (The cutoffs are smooth, and the program's warnings quote their upper ends, 10% higher.) Another method may prefer another site, spin or path than r²SCAN's. DD-PBE0 is PBE0 with 1/ε∞ of exact exchange, here 0.24. A full shell with a wide gap was tested for a magnetic state only in r²SCAN. There is no spin–orbit coupling, and no thermal or zero-point term. A cell's highest filled and lowest empty Kohn–Sham levels are given where they lie at the guest, shifted for its images, which can put them outside the gap.", "cells": "The film is modelled by 6 periodic cells, with no surface, which were chosen from 32 for a low energy, a wide gap and few dangling bonds. First learned NEP potentials quenched them from the melt at a median rate of about 20 K/ps and a chosen density, with springs against gas molecules, and the learned PET-MAD-S 1.6 annealed those. r²SCAN, in an earlier build of our DFT code, then aged each by keeping whichever of over 100 local disturbances lowered it, and r²SCAN+rVV10 relaxed it to zero stress. This record uses 4 of them.", "check_against_measurements": "We found no measured energy of solution or charge level to check these against. Ten ions' bonds in silica, two silicate glasses and As₂Se₃ were a mean of 3.7% from those in X-ray absorption, and mostly too long, which missed our mark of 3%. The measured ions have compensating charges nearby, which these lack, and six are in a glass of another composition.", "known_errors": "Cells scatter by a median 0.14 eV, and in 10 trials another seed's first search moved the stablest energy by a mean of 0.15 eV (each about 6% of a typical one), and at worst by 0.65 eV. In cells four times as large, 9 energies at charge +1 moved by a mean of 0.02 eV (about 1%), 16 at +2 by 0.10 eV (2%), and 10 at higher charges by 0.25 eV (5%), and at worst by 0.53 eV. About a tenth of charged sites have a potential that is centred away from the guest, and can be further off. VASP's r²SCAN, at the same structures, differed from 21 energies of solution by a mean of 0.04 eV (1.5%). A search twice as hard found a site over 0.1 eV lower for 16 of 81 charges, and ended that much higher for 3. Real films have rarer and deeper sites, and other defects, than a few small cells do, and their density may differ.", "film_alone": {"atoms_in_a_cell": {"N": 64, "Si": 48}, "density_g_per_cm3": 3.08, "r²SCAN_permittivity_at_Γ_as_a_median_of_three_cells": {"static": 8.44, "optical": 4.11}, "gap_at_Γ_eV": {"r²SCAN": 3.44, "r²SCAN+rVV10": 3.4, "PBEsol": 2.91, "HSE06": 4.31, "DD-PBE0": 4.98}, "flaws_summed_over_these_cells": {"N with 4 bonds": 14, "N with 2 bonds": 8, "Si with 5 bonds": 6}}, "definitions": "An energy of solution is that of moving one atom from its own crystal (hcp Sc, relaxed in each semilocal method on a dense mesh), or from the vacuum, to the lowest site found in a cell. Any electrons go to or from the middle of that method's gap. A real contact sets another Fermi level, and each eV higher adds the charge × 1 eV, so a negative energy needn't mean that the metal dissolves. A charge is the whole cell's, and needn't be the guest's oxidation state. Its images are corrected by Kumagai and Oba's scheme. Charges from 0 to +3 were tried. A learned potential relaxed over 100 starts in a cell, in its voids and its bonds, and at each charge r²SCAN relaxed the lowest few and some others. The guest replaces no atom, so a slow reaction with the film could end lower. A charge has values only if r²SCAN leaves no loose electron, hole or spin in the film in at least half of the cells, though the film's own bonds may take up or give a pair of electrons. A level under 0 or over the gap lies in a band. Two of the film's atoms count as bonded up to 0.33 Å over their covalent radii's sum, unless both are Si, Ge, B or P and they share two or more N, O or C neighbours. A bond is listed as broken or made only if their distance also changes by over 0.5 Å, and a metal's contacts with metals, Si or Ge aren't listed.", "stablest_charge_at_mid-gap": {"r²SCAN": "+1", "r²SCAN+rVV10": "+1", "PBEsol": "+1", "HSE06": "+1", "DD-PBE0": "+1"}, "its_mean_energy_of_solution_eV": {"from_its_crystal": {"r²SCAN": -1.94, "r²SCAN+rVV10": -2.12, "PBEsol": -1.97}, "from_the_free_atom": {"r²SCAN": -5.95, "r²SCAN+rVV10": -6.32, "PBEsol": -6.5, "HSE06": -5.69, "DD-PBE0": -5.71}}, "references'_moments_μB": {"the_free_atom": 1.0, "an_atom_of_its_crystal": {"r²SCAN": 0.7, "r²SCAN+rVV10": 0.7, "PBEsol": 0.0}}, "mean_charge_levels_over_the_valence_edge_eV": {"r²SCAN": {"+3/+1": 0.92, "+1/0": 2.24}, "r²SCAN+rVV10": {"+3/+1": 0.91, "+1/0": 2.24}, "PBEsol": {"+3/+1": 0.8, "+1/0": 2.23}, "HSE06": {"+3/+1": 1.56, "+1/0": 2.89}, "DD-PBE0": {"+3/+1": 1.9, "+1/0": 3.23}}, "methods_agree_on": {"the_stablest_charge": true, "the_sign_from_its_crystal": true, "the_sign_from_the_free_atom": true}, "by_charge": {"0": {"mean_from_its_crystal_eV": {"r²SCAN": -1.42, "r²SCAN+rVV10": -1.58, "PBEsol": -1.2}, "mean_from_the_free_atom_eV": {"r²SCAN": -5.43, "r²SCAN+rVV10": -5.78, "PBEsol": -5.73, "HSE06": -4.96, "DD-PBE0": -4.97}, "r²SCAN_lowest_sites": {"cell 1": {"from_its_crystal_eV": -1.65, "film's_bonds_changed": {"broken": {"Si–N": 6}, "made": {"Si–N": 5}}, "neighbours_Å": "N 2.03, N 2.13, N 2.19, Si 2.47, N 2.56, N 2.79", "guest's_Bader_charge_e": 1.79, "cell's_moment_μB": 1.0, "guest's_Hirshfeld_moment_μB": 0.18, "highest_filled_level": {"over_the_film's_valence_edge_eV": 2.0, "share_on_the_guest": 0.18}, "lowest_empty_level": {"over_the_film's_valence_edge_eV": 3.28, "share_on_the_guest": 0.37}, "atoms_within_3.6_Å_of_the_guest_xyz": "N -1.52 -1.11 -0.75; N 1.41 0.56 -1.49; N 0.16 1.11 1.88; Si 1.32 -1.26 -1.67; N -1.47 1.64 -1.32; N 1.22 -1.72 1.83; Si -2.43 0.08 -1.51; Si 0.83 -0.28 2.81; Si 1.77 1.98 1.66; Si -1.28 -2.78 -0.70; N -0.89 -1.11 2.84; Si 3.03 1.04 -0.90; Si -0.29 -2.50 2.20; Si -1.28 1.80 2.61; N 2.43 0.60 2.37; Si -2.67 2.25 -0.20; N 2.63 2.31 0.21; N -1.17 -3.22 0.94; N -1.95 2.67 1.31"}, "cell 2": {"from_its_crystal_eV": -0.96, "film's_bonds_changed": {"broken": {"Si–N": 5}, "made": {"Si–N": 1, "Si–Si": 1}}, "neighbours_Å": "N 2.05, N 2.10, N 2.14, N 2.31, N 2.33", "cell's_moment_μB": 1.0, "guest's_Hirshfeld_moment_μB": 0.08, "atoms_within_3.6_Å_of_the_guest_xyz": "N 1.75 0.93 -0.51; N -1.83 0.60 0.82; N 1.04 -0.63 1.76; N -0.65 -0.19 -2.21; N -0.17 -2.25 -0.57; Si -1.29 -1.70 -1.82; Si -2.25 1.60 -0.54; Si 2.97 -0.21 -0.86; N -0.19 2.30 2.08; Si -1.69 1.47 2.30; Si 2.61 -0.04 1.87; Si 0.25 -1.85 2.63; Si 1.70 2.30 -1.50; N 2.34 -1.65 -1.68; Si 1.48 -2.91 -0.96; Si -1.17 -3.23 0.48; Si -0.02 0.76 -3.45; N -1.33 -1.31 3.05"}, "cell 3": {"from_its_crystal_eV": -1.47, "film's_bonds_changed": {"broken": {"Si–N": 3}, "made": {"Si–N": 1, "Si–Si": 1}}, "neighbours_Å": "N 2.16, N 2.20, N 2.22, N 2.45", "cell's_moment_μB": 1.0, "guest's_Hirshfeld_moment_μB": 0.67, "highest_filled_level": {"over_the_film's_valence_edge_eV": 2.0, "share_on_the_guest": 0.67}, "lowest_empty_level": {"over_the_film's_valence_edge_eV": 3.24, "share_on_the_guest": 0.52}, "atoms_within_3.6_Å_of_the_guest_xyz": "N 1.51 -0.97 1.21; N -2.12 -0.59 -0.12; N -0.52 0.23 -2.15; N -0.66 0.30 2.34; Si 0.26 -1.22 2.33; Si -0.13 -1.46 -2.58; N 1.48 -1.65 -2.08; N -0.49 -2.62 1.61; Si 0.65 1.38 -2.78; Si -3.27 0.61 -0.34; Si -2.53 -2.08 -0.70; N -1.27 -2.51 -1.90; Si 0.25 1.82 2.89; N 1.97 1.99 -2.00; N -2.99 1.47 1.15; Si -2.46 0.53 2.47"}, "cell 4": {"from_its_crystal_eV": -1.59, "film's_bonds_changed": {"broken": {"Si–N": 6}, "made": {"Si–N": 5, "Si–Si": 1}}, "neighbours_Å": "N 2.20, N 2.21, N 2.23, N 2.35, N 2.56, Si 2.70", "guest's_Bader_charge_e": 1.76, "cell's_moment_μB": 1.0, "guest's_Hirshfeld_moment_μB": 0.35, "highest_filled_level": {"over_the_film's_valence_edge_eV": 2.47, "share_on_the_guest": 0.32}, "lowest_empty_level": {"over_the_film's_valence_edge_eV": 3.5, "share_on_the_guest": 0.59}, "atoms_within_3.6_Å_of_the_guest_xyz": "N -1.94 0.78 -0.67; N 1.25 1.24 1.34; N 0.50 -1.95 0.96; N 1.60 1.16 -1.27; N 1.24 -1.42 -1.74; Si -2.11 -1.13 -1.25; Si -1.43 -2.19 0.72; Si 1.34 -2.58 -0.38; Si 2.09 2.05 0.17; Si 2.56 -0.17 -1.85; Si -2.91 1.28 0.70; N 0.11 -0.39 3.23; Si 0.75 1.19 2.94; Si 1.03 -1.68 2.60; N -1.44 -0.83 -2.88; Si -1.91 1.95 -1.94; N -1.47 -2.83 -1.01; N -2.40 0.83 2.32; Si 0.07 -1.66 -3.12; Si 1.25 2.69 -2.00"}}}, "+1": {"mean_from_its_crystal_eV": {"r²SCAN": -1.94, "r²SCAN+rVV10": -2.12, "PBEsol": -1.97}, "mean_from_the_free_atom_eV": {"r²SCAN": -5.95, "r²SCAN+rVV10": -6.32, "PBEsol": -6.5, "HSE06": -5.69, "DD-PBE0": -5.71}, "r²SCAN_lowest_sites": {"cell 1": {"from_its_crystal_eV": -1.97, "charge_correction_in_that_eV": 0.22, "film's_bonds_changed": {"broken": {"Si–N": 5}, "made": {"Si–N": 5}}, "neighbours_Å": "N 2.00, N 2.10, N 2.21, N 2.53, N 2.77", "guest's_Bader_charge_e": 1.88, "cell's_moment_μB": 0, "highest_filled_level": {"over_the_film's_valence_edge_eV": -0.0, "share_on_the_guest": 0.12}, "lowest_empty_level": {"over_the_film's_valence_edge_eV": 2.45, "share_on_the_guest": 0.44}, "atoms_within_3.6_Å_of_the_guest_xyz": "N -1.50 -1.11 -0.72; N 1.34 0.48 -1.54; N 0.11 1.08 1.92; N -1.48 1.63 -1.24; Si 1.28 -1.31 -1.83; N 1.17 -1.71 1.84; Si -2.46 0.09 -1.44; Si 0.79 -0.29 2.88; Si 1.72 1.96 1.73; Si -1.33 -2.79 -0.62; N -0.91 -1.12 2.93; Si 2.98 1.01 -0.87; Si -0.33 -2.50 2.26; N 2.53 2.27 0.23; Si -1.32 1.79 2.67; N 2.39 0.60 2.45; Si -2.71 2.24 -0.12; N -1.23 -3.22 1.02"}, "cell 2": {"from_its_crystal_eV": -1.77, "charge_correction_in_that_eV": 0.22, "film's_bonds_changed": {"broken": {"Si–N": 3}, "made": {"Si–N": 1, "Si–Si": 1}}, "neighbours_Å": "N 2.03, N 2.11, N 2.29, N 2.31, N 2.43, N 2.52", "cell's_moment_μB": 0, "lowest_empty_level": {"over_the_film's_valence_edge_eV": 2.88, "share_on_the_guest": 0.61}, "atoms_within_3.6_Å_of_the_guest_xyz": "N -0.63 0.82 1.75; N 0.99 -1.86 0.16; N 1.25 -0.25 -1.89; N -0.58 2.03 -0.95; N -1.65 -1.41 1.10; N 2.33 0.90 0.37; Si -0.12 -2.41 1.34; Si -2.21 0.11 1.72; Si 1.95 -1.74 -1.23; Si 2.40 1.01 -1.43; N -1.44 -1.19 -2.45; Si -2.41 1.87 -0.87; Si 0.05 -0.41 -3.15; N -3.09 0.86 0.40; Si -0.46 2.24 2.63; Si 0.20 2.44 -2.50; Si 2.21 2.49 1.14; N 1.76 2.52 -1.85"}, "cell 3": {"from_its_crystal_eV": -1.52, "charge_correction_in_that_eV": 0.32, "film's_bonds_changed": {"broken": {"Si–N": 3}, "made": {"Si–N": 1, "Si–Si": 1}}, "neighbours_Å": "N 2.07, N 2.11, N 2.22, N 2.41, N 2.72, N 2.94", "cell's_moment_μB": 0, "lowest_empty_level": {"over_the_film's_valence_edge_eV": 1.6, "share_on_the_guest": 0.74}, "atoms_within_3.6_Å_of_the_guest_xyz": "N -2.04 -0.31 -0.13; N 1.63 -0.65 1.17; N -0.39 0.53 -2.12; N -0.51 0.64 2.27; Si 0.41 -0.89 2.35; N -0.36 -2.24 1.49; Si 0.00 -1.15 -2.64; N 1.59 -1.35 -2.08; N -1.13 -2.18 -1.90; Si -2.46 -1.78 -0.74; Si -3.16 0.94 -0.35; Si 0.78 1.69 -2.76; Si -2.34 0.85 2.46; N -2.84 1.79 1.13"}, "cell 4": {"from_its_crystal_eV": -2.49, "charge_correction_in_that_eV": 0.35, "film's_bonds_changed": {"broken": {"Si–N": 6}, "made": {"Si–N": 5, "Si–Si": 1}}, "neighbours_Å": "N 2.10, N 2.21, N 2.25, N 2.26, N 2.52", "guest's_Bader_charge_e": 1.91, "cell's_moment_μB": 0, "lowest_empty_level": {"over_the_film's_valence_edge_eV": 2.56, "share_on_the_guest": 0.46}, "atoms_within_3.6_Å_of_the_guest_xyz": "N 1.14 1.18 1.32; N -1.99 0.70 -0.67; N 0.40 -1.99 0.97; N 1.53 1.10 -1.25; N 1.15 -1.46 -1.70; Si -2.23 -1.17 -1.25; Si -1.47 -2.32 0.65; Si 2.04 2.00 0.17; Si 1.27 -2.64 -0.37; Si 2.50 -0.23 -1.85; Si 0.68 1.13 2.95; N 0.03 -0.45 3.23; Si 0.96 -1.74 2.62; Si -2.99 1.22 0.70; N -1.51 -0.88 -2.85; Si -1.97 1.89 -1.94; N -1.50 -2.87 -1.05; N -2.44 0.74 2.30; Si 1.18 2.64 -1.99; Si -0.01 -1.73 -3.11; N -0.49 2.61 -2.43"}}}, "+2": {"mean_from_its_crystal_eV": {"r²SCAN": -0.9, "r²SCAN+rVV10": -1.11, "PBEsol": -1.02}, "mean_from_the_free_atom_eV": {"r²SCAN": -4.91, "r²SCAN+rVV10": -5.31, "PBEsol": -5.56, "HSE06": -4.81, "DD-PBE0": -4.82}, "r²SCAN_lowest_sites": {"cell 1": {"from_its_crystal_eV": -0.77, "charge_correction_in_that_eV": 0.83, "film's_bonds_changed": {"broken": {"Si–N": 5}, "made": {"Si–N": 5}}, "neighbours_Å": "N 2.01, N 2.08, N 2.15, N 2.26", "guest's_Bader_charge_e": 1.97, "cell's_moment_μB": 1.0, "guest's_Hirshfeld_moment_μB": 0.06, "highest_filled_level": {"over_the_film's_valence_edge_eV": -0.36, "share_on_the_guest": 0.04}, "lowest_empty_level": {"over_the_film's_valence_edge_eV": 1.41, "share_on_the_guest": 0.22}, "atoms_within_3.6_Å_of_the_guest_xyz": "N -1.31 -1.37 -0.68; N 1.41 0.11 -1.52; N 0.20 0.80 1.99; N -1.39 1.35 -1.17; Si -2.36 -0.23 -1.39; Si 1.34 -1.59 -2.09; N 1.28 -2.03 1.89; Si 1.82 1.66 1.80; Si 0.88 -0.60 2.92; N 2.56 1.94 0.26; Si 3.06 0.68 -0.82; Si -2.64 1.94 -0.06; Si -1.22 -3.07 -0.54; N -1.89 2.36 1.44; Si -1.23 1.50 2.75; N -0.81 -1.42 2.98; N 2.49 0.30 2.51; N -3.55 0.47 -0.31"}, "cell 2": {"charge_correction_in_that_eV": 0.56, "film's_bonds_changed": {"broken": {"Si–N": 3}, "made": {"Si–N": 3}}, "neighbours_Å": "N 2.05, N 2.12, N 2.33, N 2.38, N 2.64, N 2.98", "guest's_Bader_charge_e": 1.77, "cell's_moment_μB": 1.0, "guest's_Hirshfeld_moment_μB": 0.38, "highest_filled_level": {"over_the_film's_valence_edge_eV": 1.47, "share_on_the_guest": 0.35}, "lowest_empty_level": {"over_the_film's_valence_edge_eV": 2.69, "share_on_the_guest": 0.57}, "atoms_within_3.6_Å_of_the_guest_xyz": "N -0.15 -0.07 -2.04; N -0.41 -1.53 1.41; N 0.80 2.01 0.85; N 2.34 -0.43 0.12; N -1.53 0.75 2.02; Si 0.93 1.15 -2.34; Si 2.40 1.25 0.75; Si -0.28 1.87 2.22; Si -1.58 -0.87 -2.34; N -1.53 -2.25 -1.23; Si -1.78 -0.92 2.27; N -2.43 1.89 -0.14; N 0.74 2.78 -1.77; Si -3.08 0.93 1.19; Si -0.51 -3.24 1.12; Si 0.60 3.49 -0.24"}, "cell 3": {"from_its_crystal_eV": -0.5, "charge_correction_in_that_eV": 0.92, "film's_bonds_changed": "none", "neighbours_Å": "N 2.13, N 2.27, N 2.28, N 2.47", "guest's_Bader_charge_e": 1.58, "cell's_moment_μB": 1.0, "guest's_Hirshfeld_moment_μB": 0.65, "highest_filled_level": {"over_the_film's_valence_edge_eV": 0.95, "share_on_the_guest": 0.65}, "lowest_empty_level": {"over_the_film's_valence_edge_eV": 2.2, "share_on_the_guest": 0.43}, "atoms_within_3.6_Å_of_the_guest_xyz": "N 1.38 -1.07 1.23; N -0.61 0.06 -2.18; N -2.13 -0.79 -0.16; N -0.77 0.18 2.34; Si 0.14 -1.33 2.32; Si -1.73 -2.38 -0.26; Si -0.15 -1.64 -2.58; Si 0.55 1.23 -2.77; N 1.45 -1.76 -2.08; N -0.66 -2.75 1.36; N 1.86 1.82 -1.98; Si 0.15 1.69 2.90; Si -3.35 0.33 -0.34; N -1.06 -2.82 -1.79; N -3.07 1.32 1.07; N 3.18 1.56 0.12; Si -2.58 0.41 2.46"}, "cell 4": {"from_its_crystal_eV": -1.7, "charge_correction_in_that_eV": 1.04, "film's_bonds_changed": {"broken": {"Si–N": 6}, "made": {"Si–N": 5}}, "neighbours_Å": "N 2.05, N 2.22, N 2.22, N 2.25, N 2.51", "guest's_Bader_charge_e": 1.93, "cell's_moment_μB": 1.0, "guest's_Hirshfeld_moment_μB": 0.15, "atoms_within_3.6_Å_of_the_guest_xyz": "N 1.06 1.20 1.28; N 1.43 1.10 -1.29; N 0.30 -1.99 0.93; N -2.08 0.47 -0.72; N 1.03 -1.45 -1.77; Si 1.96 2.02 0.11; Si -1.55 -2.33 0.77; Si 1.15 -2.64 -0.43; Si 2.39 -0.24 -1.91; Si -2.44 -1.21 -1.48; Si 0.58 1.13 2.91; N -0.07 -0.46 3.16; Si 0.88 -1.76 2.58; N -1.56 -2.67 -0.99; Si -3.09 1.15 0.64; Si -2.07 1.77 -2.01; N -2.54 0.71 2.23; Si 1.07 2.64 -2.04; N -1.66 -0.95 -3.01"}}}, "+3": {"mean_from_its_crystal_eV": {"r²SCAN": -0.33, "r²SCAN+rVV10": -0.55, "PBEsol": -0.66}, "mean_from_the_free_atom_eV": {"r²SCAN": -4.34, "r²SCAN+rVV10": -4.74, "PBEsol": -5.2, "HSE06": -4.51, "DD-PBE0": -4.52}, "r²SCAN_lowest_sites": {"cell 1": {"from_its_crystal_eV": 0.23, "charge_correction_in_that_eV": 1.73, "film's_bonds_changed": {"broken": {"Si–N": 5}, "made": {"Si–N": 7}}, "neighbours_Å": "N 2.01, N 2.06, N 2.15, N 2.19", "guest's_Bader_charge_e": 1.99, "cell's_moment_μB": 0, "lowest_empty_level": {"over_the_film's_valence_edge_eV": 1.47, "share_on_the_guest": 0.66}, "atoms_within_3.6_Å_of_the_guest_xyz": "N -1.20 -1.49 -0.63; N 1.38 0.03 -1.53; N 0.23 0.63 2.04; N -1.40 1.22 -1.15; Si -2.35 -0.41 -1.30; Si 1.85 1.50 1.86; N 2.57 1.77 0.30; Si 0.90 -0.77 2.94; Si -2.64 1.78 -0.01; Si 3.07 0.49 -0.78; N 1.31 -2.20 1.96; N -1.87 2.18 1.48; Si 1.25 -1.25 -2.78; Si -1.20 1.32 2.79; Si -1.18 -3.20 -0.50; Si -0.81 2.53 -2.27; N -0.78 -1.60 3.04; N -3.55 0.30 -0.26; Si 1.82 1.11 -2.90"}, "cell 2": {"from_its_crystal_eV": -0.73, "charge_correction_in_that_eV": 1.47, "film's_bonds_changed": {"broken": {"Si–N": 3}, "made": {"Si–N": 3}}, "neighbours_Å": "N 2.01, N 2.04, N 2.30, N 2.33, N 2.55, N 2.89", "guest's_Bader_charge_e": 1.98, "cell's_moment_μB": 0, "lowest_empty_level": {"over_the_film's_valence_edge_eV": 1.89, "share_on_the_guest": 0.55}, "atoms_within_3.6_Å_of_the_guest_xyz": "N -0.48 -1.43 1.32; N -0.15 0.11 -2.03; N 2.29 -0.24 0.01; N 0.78 2.07 0.70; N -1.51 0.86 1.86; N -1.53 -2.08 -1.29; Si 2.42 1.41 0.70; Si -0.30 2.00 2.10; Si -1.58 -0.71 -2.40; Si -1.83 -0.79 2.20; Si 0.85 1.31 -2.60; N -2.46 2.04 -0.24; Si -0.54 -3.14 1.04; Si -3.10 1.07 1.08; Si 0.31 -1.76 3.00; N 0.63 -3.45 -0.20; N 1.97 -1.25 2.63; N 0.73 2.88 -1.89; Si -0.15 -3.12 -1.70"}, "cell 3": {"from_its_crystal_eV": -0.12, "charge_correction_in_that_eV": 1.8, "film's_bonds_changed": {"broken": {"Si–N": 2}, "made": {"Si–N": 2}}, "neighbours_Å": "N 1.99, N 2.06, N 2.24, N 2.32, N 2.34, N 2.39", "guest's_Bader_charge_e": 1.96, "cell's_moment_μB": 0, "lowest_empty_level": {"over_the_film's_valence_edge_eV": 1.82, "share_on_the_guest": 0.54}, "atoms_within_3.6_Å_of_the_guest_xyz": "N 0.36 1.87 -0.57; N -1.67 -1.12 -0.40; N 1.42 -1.70 0.27; N -1.64 0.94 1.34; N 0.32 -0.77 -2.19; N 1.71 0.83 1.46; Si 0.92 2.39 0.93; Si -2.62 -0.37 0.78; Si 2.69 -0.39 0.57; Si 1.04 -2.21 -1.47; Si -1.45 -0.89 -2.68; Si -1.65 -2.81 -0.28; Si -1.93 2.59 0.85; Si -0.39 2.99 -1.63; N 3.36 0.09 -0.93; N -2.50 0.44 -2.41; N -0.49 2.92 1.99"}, "cell 4": {"from_its_crystal_eV": -0.7, "charge_correction_in_that_eV": 2.05, "film's_bonds_changed": {"broken": {"Si–N": 6}, "made": {"Si–N": 5}}, "neighbours_Å": "N 2.03, N 2.11, N 2.22, N 2.26, N 2.44", "guest's_Bader_charge_e": 1.97, "cell's_moment_μB": 0, "atoms_within_3.6_Å_of_the_guest_xyz": "N 0.99 1.11 1.38; N 1.42 1.01 -1.18; N -2.13 0.28 -0.55; N 0.07 -2.01 1.03; N 0.95 -1.53 -1.65; Si 1.92 1.94 0.24; Si 1.03 -2.73 -0.32; Si 2.35 -0.35 -1.80; Si -2.53 -1.34 -1.40; Si -1.60 -2.63 0.86; Si 0.50 1.03 3.02; Si -2.14 1.63 -1.87; N -0.15 -0.55 3.30; N -1.64 -2.79 -0.88; Si 0.76 -1.84 2.70; Si 1.02 2.57 -1.93; N -0.68 2.43 -2.29; Si -3.16 1.02 0.78; N -1.73 -1.08 -2.90; N -2.61 0.58 2.37"}}}}, "doubts": ["Some of these results are doubtful; see the notes after them."], "notes_on_the_results": {"doubts": ["At charge 0 in cell 1, the guest binds to or undoes a flaw of the cell's own (N with 2 bonds, N with 4 bonds, Si with 5 bonds), which may hold some of the charge, and may be rarer in a real film.", "At charge 0 in cell 2, in r²SCAN, r²SCAN+rVV10, PBEsol, HSE06 and DD-PBE0, much of the spin lies in the film, away from the guest.", "At charge 0 in cell 2, the guest binds to or undoes a flaw of the cell's own (Si with 5 bonds), which may hold some of the charge, and may be rarer in a real film.", "At charge 0 in cell 3, the guest binds to or undoes a flaw of the cell's own (N with 2 bonds, N with 4 bonds), which may hold some of the charge, and may be rarer in a real film.", "At charge 0 in cell 4, the guest binds to or undoes a flaw of the cell's own (N with 2 bonds, N with 4 bonds, Si with 5 bonds), which may hold some of the charge, and may be rarer in a real film.", "At charge 0 in cell 4, the film ends 0.42 eV lower in r²SCAN once the guest is taken out again, and that gain isn't counted.", "At charge +1 in cell 1, the guest binds to or undoes a flaw of the cell's own (N with 2 bonds, N with 4 bonds, Si with 5 bonds), which may hold some of the charge, and may be rarer in a real film.", "At charge +1 in cell 2, the guest binds to or undoes a flaw of the cell's own (N with 4 bonds, Si with 5 bonds), which may hold some of the charge, and may be rarer in a real film.", "At charge +1 in cell 3, the guest binds to or undoes a flaw of the cell's own (N with 2 bonds, N with 4 bonds), which may hold some of the charge, and may be rarer in a real film.", "At charge +1 in cell 4, the guest binds to or undoes a flaw of the cell's own (N with 2 bonds, N with 4 bonds, Si with 5 bonds), which may hold some of the charge, and may be rarer in a real film.", "At charge +1 in cell 4, the film ends 0.42 eV lower in r²SCAN once the guest is taken out again, and that gain isn't counted.", "At charge +2 in cell 1, the guest binds to or undoes a flaw of the cell's own (N with 2 bonds, N with 4 bonds, Si with 5 bonds), which may hold some of the charge, and may be rarer in a real film.", "At charge +2 in cell 2, the guest binds to or undoes a flaw of the cell's own (N with 2 bonds, N with 4 bonds), which may hold some of the charge, and may be rarer in a real film.", "At charge +2 in cell 3, the guest binds to or undoes a flaw of the cell's own (N with 2 bonds), which may hold some of the charge, and may be rarer in a real film.", "At charge +2 in cell 4, the guest binds to or undoes a flaw of the cell's own (N with 2 bonds, N with 4 bonds, Si with 5 bonds), which may hold some of the charge, and may be rarer in a real film.", "At charge +2 in cell 4, the charge may only just stay at the guest, as it didn't in the search's first look, which can have been at another site.", "At charge +2 in cell 4, the film ends 0.42 eV lower in r²SCAN once the guest is taken out again, and that gain isn't counted.", "At charge +3 in cell 1, the guest binds to or undoes a flaw of the cell's own (N with 2 bonds, N with 4 bonds, Si with 5 bonds), which may hold some of the charge, and may be rarer in a real film.", "At charge +3 in cell 1, the film ends 0.22 eV lower in r²SCAN once the guest is taken out again, and that gain isn't counted.", "At charge +3 in cell 2, the guest binds to or undoes a flaw of the cell's own (N with 2 bonds, N with 4 bonds), which may hold some of the charge, and may be rarer in a real film.", "At charge +3 in cell 3, the guest binds to or undoes a flaw of the cell's own (N with 2 bonds), which may hold some of the charge, and may be rarer in a real film.", "At charge +3 in cell 4, the guest binds to or undoes a flaw of the cell's own (N with 2 bonds, N with 4 bonds, Si with 5 bonds), which may hold some of the charge, and may be rarer in a real film.", "At charge +3 in cell 4, the film ends 0.42 eV lower in r²SCAN once the guest is taken out again, and that gain isn't counted."]}, "run_times": ["the guest's starting places, by geometry alone, 4 runs: 13 to 16 s each on 4 vCPUs (AMD EPYC).", "relaxations with a learned potential, and not DFT, 32 runs (113 atoms): 7 to 34 s each on one shared H100.", "relaxations at each charge, in r²SCAN at the searches' cutoff, in our DFT code, 4 runs (113 atoms): 80 to 117 s each on one H200.", "single points in r²SCAN, then r²SCAN+rVV10, then PBEsol, with the search for lower states, in our DFT code, 20 runs (112 to 113 atoms): 47 to 617 s each on 8 vCPUs (AMD EPYC, Intel Xeon).", "single points in HSE06, then DD-PBE0, with the search for lower states, in our DFT code, 4 runs (112 atoms): 13 to 22 s each on one H200.", "relaxations at each charge, in r²SCAN at the searches' cutoff, in our DFT code, 3 runs (113 atoms): 421 to 1,169 s each on 4 vCPUs (AMD EPYC, Intel Xeon).", "single points in HSE06, then DD-PBE0, with the search for lower states, in our DFT code, 5 runs (113 atoms): 15 to 30 s each on one H100.", "single points in HSE06, then DD-PBE0, with the search for lower states, in our DFT code, 11 runs (113 atoms): 105 to 1,396 s each on 16 vCPUs (AMD EPYC, AMD EPYC 9755, Intel Xeon, Intel Xeon 6975P-C, Intel Xeon Platinum 8488C).", "relaxations of the film with the guest taken out, in r²SCAN at the searches' cutoff, in our DFT code, 4 runs (112 atoms): 250 to 706 s each on 4 vCPUs (AMD EPYC, Intel Xeon).", "single points in r²SCAN, with the search for lower states, in our DFT code, 4 runs (112 atoms): 31 to 399 s each on 8 vCPUs (AMD EPYC, AMD EPYC 9755, Intel Xeon).", "the free atom in r²SCAN, in our DFT code (1 atoms): 70 s on 8 vCPUs (AMD EPYC).", "the free atom in r²SCAN+rVV10, in our DFT code (1 atoms): 98 s on 8 vCPUs (AMD EPYC).", "the free atom in PBEsol, in our DFT code (1 atoms): 54 s on 8 vCPUs (AMD EPYC).", "the free atom in HSE06, in our DFT code (1 atoms): 101 s on 8 vCPUs (AMD EPYC).", "the free atom in DD-PBE0, in our DFT code (1 atoms): 126 s on 8 vCPUs (AMD EPYC).", "the guest's own crystal, relaxed in r²SCAN, in our DFT code (2 atoms): 36 s on 8 vCPUs (AMD EPYC).", "the guest's own crystal, relaxed in r²SCAN+rVV10, in our DFT code (2 atoms): 35 s on 8 vCPUs (AMD EPYC).", "the guest's own crystal, relaxed in PBEsol, in our DFT code (2 atoms): 18 s on 8 vCPUs (AMD EPYC)."]}